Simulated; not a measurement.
{"formula": "TlPr(SeO3)2", "space_group": "C2/c", "property": "refractive index and optical absorption", "method": {"name": "r²SCAN by independent particles, moved to HSE06's gap, without excitons, local fields, phonons or spin–orbit coupling", "program": "our DFT code", "known_error": "We have no test with 4f electrons held in the core, and in our tests on 54 other crystals with direct gaps over 1.2 eV, it missed the refractive index measured below the gap by 3% on average."}, "notes": ["Local fields, which are strong in a molecule or a molecular ion, would lower the index most along its bonds, and can halve the birefringence. If p, d or f levels of Tl form a band edge, spin–orbit coupling mixes them, which can brighten a weak or forbidden transition, though not one that parity forbids, and can shrink the spread between polarisations. The 4f electrons of Pr are held in the core, so every transition from or to them is missing, and the real crystal can absorb light below these onsets.", "Coordinates of k are in the reciprocal axes of the conventional cell.", "The remaining notes are on the crystal's structure and ground state.", "Pr is calculated as trivalent, with its 4f electrons held in the core, so their moment and levels are left out. Its PAW file is pslibrary's, regenerated with an added f projector that was set by agreement with VASP.", "Pr's filled 4f level can really lie above the anions' bands, and narrow the gap greatly.", "The gap in r²SCAN is usually too narrow, unless a real 4f level lies inside it.", "The ground state's values with spin–orbit coupling are our DFT code's without it, plus the changes that VASP finds in r²SCAN, since our DFT code can't add it with our PAW files that hold 4f electrons in the core."], "caution": "Some of these results are doubtful; see the notes after them.", "structure": {"cell": {"a": 8.682, "b": 10.795, "c": 7.788, "beta": 107.72}, "sites": [["Tl", "4e", 0, 0.1596, 0.25], ["Pr", "4e", 0, 0.5564, 0.25], ["Se", "8f", 0.2052, 0.1244, 0.8014], ["O", "8f", 0.0921, 0.3871, 0.0722], ["O", "8f", 0.1873, 0.2747, 0.7394], ["O", "8f", 0.2252, 0.0471, 0.6205]], "relaxed_in": "r²SCAN", "starting_structure": "a calculated one from the Alexandria database"}, "values": {"refractive_index_at_long_wavelengths": 1.93, "electronic_permittivity": 3.72, "refractive_index_at_589_nm": 1.97, "refractive_index_at_589_nm_by_polarisation": {"at 23° from c": 1.9, "at 41° from a": 1.99, "along b": 2.02}, "birefringence_at_long_wavelengths": 0.117, "birefringence_at_589_nm": 0.128, "abbe_number": 30, "onset_of_direct_absorption_at_1_per_μm_eV": 4.88, "onset_above_band_gap_eV": 0.04, "onset_of_direct_absorption_at_10_per_μm_eV": 5.28, "direct_absorption_at_589_nm_per_μm": 0, "efficiency_of_an_ideal_solar_cell_0.5_μm_thick_by_direct_absorption_percent": 0.0}, "ground_state": {"method": "r²SCAN", "program": "our DFT code", "energy_above_hull_meV_per_atom": 10, "magnetic_order_without_4f_moments": "none"}, "notes_on_the_results": {"notes": ["Every transition is moved up by 0.80 eV, which makes the least direct gap 4.86 eV, as in HSE06. That is also its band gap, to within 0.02 eV.", "The transition across r²SCAN's least direct gap, at a point near k = (0.34, 0, −0.35), is weak: its Kane energy 2|p|²/m is 0.39 eV, as a mean over polarisations. The first transition at that point whose mean Kane energy is 1 eV or more lies 1.08 eV higher.", "Some polarisation reaches 1 per μm at 4.86 eV, and at 5.20 eV all of them do, a spread of 0.34 eV. The first polarisation lies at 37° from a and the last at 32° from c, 77° apart.", "Up to 12 eV, the mean ε₂, smoothed by 0.1 eV, has peaks of 4.7 at 7.0 eV, 4.9 at 8.8 eV and 3.8 at 10.3 eV.", "Spin–orbit coupling, which is left out, narrows the least direct gap by an estimated 0.07 eV, and may move the onsets by as much.", "The onsets share the error of HSE06's gap. In our tests on crystals other than halides to which it gave 4 to 6 eV, HSE06 missed 14 measured band gaps by 0.4 eV on average, nearly always too narrow, and 28 edges of absorption by as much, either way."]}, "run_times": {"this_property": ["Our DFT code, HSE06 single point with band energies (20 atoms, 18 k-points, bands at 7 k-points): 2.5 min on 16 vCPUs (Intel Xeon).", "Our DFT code, r²SCAN single point with independent-particle optics (20 atoms, 45 k-points, 172 bands, k·p interpolation between the k-points): 2.6 min on 4 vCPUs (Intel Xeon).", "Our DFT code, r²SCAN single point with independent-particle optics (20 atoms, 45 k-points, 1 k-point for the optics, 49 empty bands): 57 s on 4 vCPUs (Intel Xeon).", "Together these used 54 vCPU-minutes."]}}